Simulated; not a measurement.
{"material": "amorphous Al₆₃Si₃₇ oxynitride with 11% N", "nominal_atomic_percent": {"Al": 24.26, "N": 6.76, "O": 54.73, "Si": 14.25}, "how_its_cells_were_made": "The learned potential PET-MAD-S 1.6 cooled 6 melts of about 103 atoms (starting temperature 3700 to 4100 K) at 81 to 91 K/ps, with its pressure corrected to DFT's, to 45% of their starting temperature, and then to 300 K in a few ps. VASP, in r²SCAN+rVV10 without spin, then relaxed each glass's atoms and volume at 0 K. Springs kept the hot anions from pairing. So fast a quench leaves more disorder than a real glass has, and the composition may really crystallise or unmix.", "cell": "Number 4 of 6. One cell's values scatter about the glass's.", "atoms_in_the_cell": {"Al": 25, "N": 7, "O": 57, "Si": 15}, "structure": {"method": "A learned potential's quench, last relaxed in r²SCAN+rVV10 by our DFT code.", "cubic_cell_side_angstrom": 10.627, "positions_angstrom": {"Al": [[9.77, 5.53, 1.1], [7.8, 8.3, 7.73], [2.18, 6.62, 8.51], [5.11, 6.85, 4.01], [9.13, 2.47, 6.58], [3.73, 4.51, 7.8], [3.61, 2.79, 1.86], [7.38, 3.1, 8.49], [2.43, 8.3, 3.39], [6.33, 2.93, 2.96], [3.78, 4.14, 4.74], [8.94, 5.76, 5.85], [5.56, 9.95, 7.57], [8.83, 3.33, 3.96], [6.62, 9.21, 4.89], [6.28, 2.12, 5.53], [5.49, 3.16, 10.44], [4.2, 8.19, 1.33], [7.7, 1.04, 0.67], [10.19, 10.07, 6.96], [9.61, 9.95, 9.84], [6.86, 8.5, 10.34], [3.89, 7.46, 6.22], [2.46, 5.31, 1.95], [5.43, 5.82, 1.1]], "N": [[4.87, 10.0, 1.06], [3.86, 1.32, 2.92], [3.11, 3.61, 6.35], [10.31, 8.85, 5.59], [4.94, 3.28, 8.59], [2.89, 1.22, 7.64], [2.75, 10.14, 9.8]], "O": [[9.88, 10.43, 3.3], [2.29, 7.76, 5.37], [2.43, 8.68, 1.5], [7.86, 7.18, 9.62], [6.44, 1.35, 1.96], [4.16, 5.84, 5.02], [5.74, 7.56, 0.67], [10.13, 2.47, 3.38], [1.8, 6.52, 3.1], [9.18, 2.83, 8.37], [8.02, 8.75, 4.01], [7.93, 9.98, 0.02], [0.68, 3.02, 9.95], [10.21, 5.15, 2.82], [5.03, 0.51, 8.96], [2.29, 4.87, 8.98], [6.29, 8.81, 8.71], [7.33, 2.52, 6.85], [7.05, 2.27, 10.11], [9.02, 4.89, 10.33], [3.75, 6.24, 1.21], [2.7, 3.85, 0.75], [0.9, 5.43, 0.63], [2.27, 9.9, 3.95], [7.74, 4.09, 2.7], [9.21, 3.97, 5.6], [10.39, 7.89, 3.15], [0.69, 2.57, 7.27], [8.02, 6.0, 4.41], [9.56, 0.87, 6.27], [8.38, 6.49, 1.68], [5.28, 1.09, 6.61], [3.71, 6.34, 7.61], [7.49, 2.16, 4.23], [2.25, 7.6, 9.85], [5.74, 10.29, 3.85], [10.44, 0.71, 9.15], [9.35, 1.27, 1.18], [3.01, 4.05, 3.13], [1.31, 1.12, 2.33], [6.98, 9.62, 6.55], [5.24, 3.67, 1.61], [7.43, 4.82, 8.26], [5.33, 3.26, 4.48], [1.24, 9.7, 7.49], [0.2, 9.12, 0.09], [6.06, 6.02, 2.79], [3.87, 9.23, 7.3], [0.87, 6.96, 7.47], [9.16, 9.31, 8.25], [6.33, 5.0, 10.48], [1.93, 1.63, 4.97], [5.44, 7.92, 5.37], [4.17, 1.86, 0.24], [0.07, 6.26, 5.19], [8.36, 6.93, 6.9], [4.16, 7.98, 3.1]], "Si": [[1.58, 4.26, 10.31], [2.12, 2.24, 6.46], [2.35, 0.81, 3.59], [4.48, 1.77, 7.91], [7.72, 5.57, 9.65], [1.78, 8.93, 0.0], [10.62, 2.22, 8.74], [9.59, 9.05, 4.07], [10.29, 1.15, 2.52], [7.68, 5.75, 2.9], [2.63, 10.19, 8.03], [0.77, 7.66, 6.04], [0.23, 6.4, 3.56], [5.17, 0.3, 2.49], [4.14, 0.27, 10.44]]}}, "density": {"method": "The volume that VASP's r²SCAN+rVV10 gave after the learned potential's quench.", "known_error": "It was 4% from the measured density (root mean square) in 45 oxide glasses and dense films.", "g_per_cm3": 2.91}, "thermal_conductivity": {"method": "Calculated by the harmonic theory of Allen and Feldman, in r²SCAN+rVV10 without spin, by our plane-wave PAW DFT code. That relaxed the cell's atoms again at its volume, to 0.003 eV/Å, and found its force constants by perturbation theory, at 500 eV and Γ. They were interpolated to 4×4×4 wavevectors, with the long-ranged forces of the Born charges. A mode's diffusivity sums its couplings to the others by the heat flux, and we gave that sum's delta function a Gaussian's standard deviation of 1.5 meV, which is four spacings of the lower half of the modes. The modes have Bose–Einstein statistics, and the structure is frozen at every temperature. Anharmonicity, the long free paths of sound waves, any electrons' heat and a film's interfaces are left out.", "known_error": "It usually reads low, and it failed its check on films. For about 55 bulk oxide glasses at room temperature, it gave a median 0.8 of the measured value, and 0.65 to 1.1 for eight in ten. About a quarter of those were measured as diffusivities, which we multiplied by our own heat capacities. For 19 oxide and nitride films the median was 0.8 too, but that range was 0.5 to 1.6, and it predicted the changes between one laboratory's films no better than assuming none. In–Zn and In–Ga–Zn oxides read 0.45 to 0.75, and no oxide of Hf or Zr could be checked. Other temperatures are nearly unchecked, and the cold values can be much lower still, as Si₃N₄'s was at 100 K.", "at_300_k_w_per_m_k": 1.26, "along_x_y_and_z_at_300_k_w_per_m_k": [1.24, 1.25, 1.28], "by_temperature_w_per_m_k": {"100 K": 0.497, "150 K": 0.773, "200 K": 0.983, "250 K": 1.14, "300 K": 1.26, "400 K": 1.41, "500 K": 1.5, "600 K": 1.56}}, "dielectric_response": {"method": "Perturbation theory in r²SCAN+rVV10 by our DFT code, on a shifted 2×2×2 mesh, with the ions' part from the harmonic modes at Γ. One soft mode can dominate that part in a cell.", "known_error": "These weren't themselves checked against measurements. In 356 oxide cells both constants were a median 2% above those of a method in VASP, whose static constant erred by about 25% against measured oxides. That one was 1.6 to 1.8 times too high for five of nine films with much La or Zr, and only 0.4 to 0.6 of the four highest measured constants, those of Nb₂O₅, SrTa₂O₆, LaLuO₃ and a bismuth borate.", "electronic_dielectric_constant": 2.78, "static_dielectric_constant": 8.33, "mean_born_charges_e": {"Al": 2.8, "N": -2.12, "O": -1.8, "Si": 3.17}}, "run_times": ["r²SCAN+rVV10 relaxation, perturbation theory with a field and Allen–Feldman sums in our DFT code (104 atoms): 396 s on 16 vCPUs (AMD EPYC)."]}